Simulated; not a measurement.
{"formula": "AgInGa", "space_group": "Pmmm", "property": "optical response and colour of a metal", "method": {"name": "r²SCAN", "program": "dft", "known_error": "In our tests on 21 metals, its reflectance near 633 nm missed the measured one by 4 percentage points in the median, but by 19 to 28 in copper, TiN and AuAl₂, and in an earlier test by 38 in VN."}, "notes": ["The spectrum is that of independent particles, without local fields or spin–orbit coupling. The free electrons' damping isn't calculated, but taken as 0.1 eV. The transitions between bands are smeared by 0.1 eV, and their lifetimes, which would smooth peaks and dips, are left out.", "A reflectance is a flat surface's at normal incidence, and the colour is that of its mirror reflection in daylight. They and ε are means over polarisations. The film is free-standing and has that mean ε, and the sunlight is AM1.5G. The sphere is far smaller than the wavelength, and a value for a range is a mean over photon energy. The dip is the lowest clear local minimum from 390 to 750 nm, and its place is only rough.", "r²SCAN puts the filled d bands of Ag too high, so any transitions from them begin too low, in a true metal by some tenths of an eV.", "The lowest plasmon is taken as the first energy at which ε₁ rises through zero with an ε₂ under 2, or under 5 if that zero is sharp. The strongest peak of energy loss can lie far higher. Over 8 eV ε₁ often grazes zero, so the plasmon can be many eV wide, and another zero could have counted. Its energy hasn't been tested against measurement."], "caution": "The crystal's structure or ground state is in some doubt; see the notes after the results.", "values": {"unscreened_plasma_energy_of_free_electrons_eV": 6.66, "least_unscreened_plasma_energy_over_polarisations_eV": 6.25, "polarisation_of_plasmon_and_onset": "along a", "lowest_plasmon_eV": 12.08, "interband_onset_eV": null, "reflectance_percent": {"450 nm": 75, "550 nm": 75, "633 nm": 71, "650 nm": 71}, "permittivity_at_633_nm": {"ε1": -17, "ε2": 29}, "dip_in_reflectance": {"wavelength_nm": 700, "reflectance_percent": 71}, "interband_ε2": {"0.5 eV": 50, "0.75 eV": 65, "1 eV": 57, "1.25 eV": 43, "1.5 eV": 30, "2 eV": 28, "3 eV": 9.7, "5 eV": 3.0}, "plasmonic_quality_−ε1/ε2_at_633_nm": 0.58, "colour_CIELAB": {"L*": 89, "a*": -2, "b*": -1, "C*": 2}, "sunlight_absorbed_by_an_opaque_piece_percent": 24, "daylight_through_a_10_nm_film_percent": 14, "width_of_hyperbolic_range_eV": 0.0, "absorption_of_a_small_sphere_in_water_um2_per_um3": {"400 to 700 nm": 10, "700 to 1350 nm": 2.9}, "mean_interband_ε2_from_800_to_2500_nm": 50}, "structure": {"cell": {"a": 3.024, "b": 6.314, "c": 6.509}, "sites": [["Ag", "2q", 0, 0, 0.2804], ["In", "2o", 0.5, 0.2747, 0], ["Ga", "2p", 0.5, 0.2989, 0.5]], "relaxed_in": "r²SCAN", "starting_structure": "a calculated one from the Alexandria database"}, "ground_state": {"method": "r²SCAN", "program": "dft", "energy_above_hull_meV_per_atom": 63, "magnetic_order": "none"}, "notes_on_the_results": {"notes": ["The free electrons' plasma energy is 6.66 eV (7.0 along a, 6.7 along b and 6.2 along c). The plasmon is given for light polarised along a, where the crystal conducts best. With the transitions between bands, the lowest plasmon lies at 12.08 eV, where that polarisation's ε₁ rises through zero and ε₂, with the free electrons' part, is 0.73.", "Up to 8 eV, the mean ε₂ of the transitions between bands has a local peak of 68 at 0.8 eV. For light polarised along a, the ε₂ of the transitions between bands is already over 1 at 0.3 eV, the lowest energy that is looked at, so no onset is given. A clear window, in which it stays under 1 just above the plasmon, is looked for only where the plasmon lies under 5 eV.", "At 633 nm, depending on the polarisation, it reflects 73% along a, 72% along b and 68% along c, a contrast of 6 points by the unrounded values.", "The absorption of a small sphere of it in water has no strong, clear peak between 0.5 and 5 eV, but rises to 154 μm² per μm³ by 5 eV. The sphere's plasmon needs ε₁ near −3.5 and a small ε₂.", "The remaining notes are on the crystal's structure and ground state.", "The crystal's relaxation moved far from the starting structure.", "The crystal's relaxation began in space group P2/m with 6 atoms in the primitive cell, and ended within 0.03 Å of the higher symmetry of space group Pmmm."]}, "run_times": {"this_property": ["r²SCAN single point with independent-particle optics (6 atoms, 500 k-points, 82 bands, k·p interpolation between the k-points): 92 s on 4 vCPUs (AMD EPYC)."]}}